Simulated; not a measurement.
{"formula": "CsU2O4F5", "space_group": "Cmcm", "property": "relaxed structure and formation energy", "method": {"name": "r²SCAN", "program": "dft", "known_error": "On compounds of Pa to Cm in our tests, with or without rVV10, it missed over 50 measured formation enthalpies by 0.07 to 0.08 eV per atom and 147 volumes by 2.2% on average. Its competing phases and elements may have used any of our builds. Put on one zero, their energies agreed within 0.13 meV per atom in nine of ten, but about one magnetic run in fifty ended in another state."}, "notes": ["A learned potential took the relaxation's first steps, and DFT finished it. No distortion of lower symmetry was looked for, except any that an order of spins or orbitals brings, so the crystal may be unstable against one.", "The values with spin–orbit coupling rest on a further run, with no atom moved. All the others leave it out. With Pa to Cm we haven't tested the coupling's effect on the formation energy against measurement, and it can differ much between functionals and between programs.", "The hull is built from a list of measured and predicted phases of these elements, in the same method. Most of those were relaxed by a learned potential and then loosely by DFT, which in a few left the potential's cell as it was.", "In our tests the cohesive energies of Th to Cm missed by up to 1 eV per atom.", "A label such as U1 counts that element's sites, in the structure's order.", "The formation energy is relative to bcc Cs, α-U, O₂ molecules and F₂ molecules.", "Our list of phases has no other structure of this formula, so none was compared.", "Uranium has no stable isotope, so this crystal is radioactive.", "Where empty 5f levels set the gap, that in r²SCAN can be far narrower than a hybrid functional's, and we haven't tested it against measurement.", "With spin–orbit coupling a gap in r²SCAN is usually too narrow, so it needn't be nearer the real one than the gap without."], "caution": "Some of these results are doubtful; see the notes after them.", "values": {"formation_energy_eV_per_atom": -3.48, "energy_above_hull_meV_per_atom": 0, "cohesive_energy_eV_per_atom": 5.76, "band_gap_eV": 2.8, "gap_is_direct": true, "least_direct_gap_eV": 2.8, "density_g_per_cm3": 5.55, "volume_Å3_per_atom": 19.14, "magnetic_order": "none", "formation_energy_with_spin_orbit_eV_per_atom": -3.494, "band_gap_with_spin_orbit_eV": 2.19, "least_direct_gap_with_spin_orbit_eV": 2.19, "dimensions_of_bonding": 3, "is_polar": false, "nearest_neighbours_Å": {"U–O": 1.77, "U–F": 2.28, "Cs–F": 3.17}, "neighbours": {"Cs": "4 F (2 at 3.17 and 2 at 3.42 Å) and 8 O at 3.26 to 3.71 Å [2 more F at 3.75 Å]", "U1 and U2": "2 O at 1.77 to 1.79 Å (178 to 179° apart) and 5 F at 2.28 to 2.34 Å [distorted UO₂F₅ pentagonal bipyramid]", "O1 and O4": "1 U at 1.78 to 1.79 Å and 2 Cs at 3.26 to 3.32 Å", "O2 and O3": "1 U at 1.77 Å and 2 Cs at 3.65 to 3.71 Å", "F1 and F2": "2 U at 2.28 Å (145 to 154° apart)", "F3 and F4": "2 U at 2.31 to 2.34 Å (154 to 155° apart) and 1 Cs at 3.17 to 3.42 Å"}, "lowest_mixture_of_other_formulas": [{"formula": "UO2F2", "space_group": "R-3m", "share_of_atoms": 0.625, "formation_energy_eV_per_atom": -3.473, "structure_is_from": "the Materials Project"}, {"formula": "Cs2UO2F4", "space_group": "C2/m", "share_of_atoms": 0.375, "formation_energy_eV_per_atom": -3.363, "structure_is_from": "Alexandria"}], "energy_above_that_mixture_meV_per_atom": -48}, "measured": ["The calculation began from the structure of COD 7211121 (doi:10.1039/c3ce41261j).", "Measured: volume 18.56 Å³/atom (293 K, diffraction)."], "structure": {"cell": {"a": 12.151, "b": 12.198, "c": 12.395}, "sites": [["Cs", "8e", 0.2272, 0, 0], ["U", "8f", 0, 0.2786, 0.0707], ["U", "8g", 0.1788, 0.7235, 0.25], ["O", "8f", 0, 0.135, 0.0423], ["O", "8f", 0, 0.4214, 0.0965], ["O", "8g", 0.1337, 0.8617, 0.25], ["O", "8g", 0.228, 0.5859, 0.25], ["F", "4c", 0, 0.2361, 0.25], ["F", "4c", 0, 0.6672, 0.25], ["F", "16h", 0.1187, 0.3033, 0.5726], ["F", "16h", 0.1812, 0.2722, 0.133]], "relaxed_in": "r²SCAN", "before_relaxation": {"source": "a measured one from the Crystallography Open Database", "space_group": "Cmcm", "cell": {"a": 12.149, "b": 11.862, "c": 12.366}, "sites": [["Cs", "8e", 0.2276, 0, 0], ["U", "8f", 0, 0.2767, 0.071], ["U", "8g", 0.1785, 0.7243, 0.25], ["O", "8f", 0, 0.1296, 0.0441], ["O", "8f", 0, 0.4215, 0.0949], ["O", "8g", 0.1352, 0.8658, 0.25], ["O", "8g", 0.2242, 0.583, 0.25], ["F", "4c", 0, 0.2353, 0.25], ["F", "4c", 0, 0.6687, 0.25], ["F", "16h", 0.1192, 0.3002, 0.5727], ["F", "16h", 0.1798, 0.2715, 0.1335]]}}, "notes_on_the_results": {"notes": ["Through its 2 O and 5 F, each U shares corners with 5 U. That count leaves out Cs.", "The relaxed crystal is itself among the listed phases, and the Materials Project or the COD lists a sample in its space group.", "No moments survive from a start with parallel spins.", "The band gap is direct, at Γ. The conduction bands are as low at the zone-boundary point k = (0, 1, 0), to within 0.01 eV. Here k is in the reciprocal axes of the conventional cell.", "Its band edges weren't searched for again with spin–orbit coupling, so its gap with that may be too wide."]}, "run_times": {"relaxation_and_ground_state": ["The learned potential PET-OMat, first guess at the structure, which DFT may not use (48 atoms): 14 s on 4 vCPUs (AMD EPYC).", "r²SCAN single point, 2 runs (48 atoms): 20 s (54 k-points) and 22 s (16 k-points, spin-polarised) on 16 vCPUs (AMD EPYC).", "r²SCAN single point (48 atoms, 8 k-points): 35 s on 4 vCPUs (AMD EPYC).", "r²SCAN relaxation (48 atoms, 16 k-points, 8 steps): 3.0 min on 16 vCPUs (AMD EPYC).", "r²SCAN single point with band energies, 2 runs (48 atoms, 16 k-points): 19 s (bands at 8 k-points) and 37 s (bands at 40 k-points) on 16 vCPUs (AMD EPYC).", "r²SCAN+SOC single point with band energies (48 atoms, 8 k-points, bands at 10 k-points): 51 s on 16 vCPUs (AMD EPYC).", "Together these used 92 vCPU-minutes."]}}